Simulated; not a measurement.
{"formula": "Rb3TaPo3Se", "space_group": "R3m", "property": "spin–orbit splittings at the band edges", "method": {"name": "r²SCAN with spin–orbit coupling", "program": "dft", "known_error": "In our tests on 11 semiconductors with no atom heavier than tellurium, r²SCAN's split-off energies were typically 5% under the measured ones (in Carrier and Wei, arXiv:cond-mat/0403409), while its gaps are usually too narrow, and its spin splittings have had only one test against measurement (Sakano et al., arXiv:1205.3005)."}, "notes": ["The bands, and so the gap, were made self-consistent with spin–orbit coupling, with no atom moved.", "Coordinates of k are in the reciprocal axes of the conventional cell.", "The remaining notes are on the crystal's structure and ground state.", "One compound that might be among its lowest competing phases, Ta₂₁Po₁₃ (structure by analogy, space group P6mm, with 136 atoms in its primitive cell), went uncalculated, so the energy above the hull may be too low.", "Nearly all the compounds of Po from which the hull is built are copies of like elements' compounds, so a missing competing phase is likelier than usual.", "Without spin–orbit coupling, the gap in r²SCAN+rVV10 of a compound of Pb, Bi or Po can be far wider than the real one, as it is in PbTe and Bi₂Te₃.", "With spin–orbit coupling a gap in r²SCAN+rVV10 is usually too narrow, so it needn't be nearer the real one than the gap without."], "values": {"r²SCAN_gap_without_the_coupling_eV": 1.44, "r²SCAN_gap_with_the_coupling_eV": 1.06, "valence_top_at": "zone-boundary point k = (0, 1, 0.5)", "conduction_bottom_at": "zone-boundary point k = (0, 1, 0.5)", "valence_spin_splitting_meV": 0, "valence_spin_splitting_coefficient_α_eV_Å": "under 0.05", "conduction_spin_splitting_meV": 1, "conduction_spin_splitting_coefficient_α_eV_Å": 0.07}, "structure": {"cell": {"a": 12.504, "c": 7.454}, "sites": [["Rb", "9b", 0.1523, 0.8477, 0], ["Ta", "3a", 0, 0, 0.6257], ["Po", "9b", 0.1196, 0.8804, 0.5114], ["Se", "3a", 0, 0, 0.9426]], "relaxed_in": "r²SCAN+rVV10", "starting_structure": "a guess, made by putting other elements into another crystal's structure, with its cell estimated from like compounds, by learned potentials and a fit to DFT's volumes"}, "ground_state": {"method": "r²SCAN+rVV10", "program": "dft", "energy_above_hull_meV_per_atom": 25, "magnetic_order": "none"}, "notes_on_the_results": {"notes": ["Without the coupling, neither edge is a threefold level that lies clear of the other bands, so no split-off energy is given.", "Spins at the valence edge: the band's two branches lie within 1 meV of each other. Near the zone-boundary point k = (0, 1, 0.5) they have no splitting that is linear in k, or one with a coefficient under 0.05 eV Å. The fit gives about 0.042, which is too small to be resolved here.", "Spins at the conduction edge: the band's two branches lie 1.5 meV apart. The edge lies 0.010 Å⁻¹ from the zone-boundary point k = (0, 1, 0.5), where time reversal makes them meet, and under 1 meV lower than the band there. Near that point they part by 2αk, with a linear coefficient α of 0.07 eV Å across [0 0 1] and next to nothing along it. The two branches carry next to no spin. What they have is about 2% of a full spin, and its share on one axis, 50%, doesn't count."]}, "run_times": {"this_property": ["r²SCAN single point, 2 runs (8 atoms): 6 s (3×3×3 k-mesh) and 21 s (5×5×5 k-mesh) on 4 vCPUs.", "r²SCAN single point with band energies, 3 runs (8 atoms, 3×3×3 k-mesh): from 28 s (bands at 10 k-points) to 67 s (bands at 45 k-points) on 4 vCPUs (Intel Xeon), summing to 2.1 min.", "r²SCAN+SOC single point with band energies (8 atoms, 3×3×3 k-mesh, with a search for the band edges over many further k-points): 1.8 min on 16 vCPUs (AMD EPYC).", "Together these used 39 vCPU-minutes."]}}